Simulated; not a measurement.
{"formula": "Nb3BrCl7", "space_group": "Cm", "property": "effective masses", "method": {"name": "r²SCAN+rVV10 without spin–orbit coupling or phonons, as the bare bands' conductivity masses, averaged over each edge's carriers at 300 K", "program": "The DFT code and BoltzTraP2 26.3.1"}, "notes": ["The layers lie in the ab plane.", "A carrier's mass is the harmonic mean over directions.", "The distance to the next band is the least at one k-point, among the states within 0.1 eV of the edge.", "A density-of-states mass is that of one band with both spins which would hold as many carriers.", "The moments are held in their order, which a real crystal may have lost at 300 K. Another order, even of nearly the same energy, can halve or double a heavy mass.", "Coordinates of k are in the reciprocal axes of the conventional cell.", "The remaining notes are on the crystal's structure and ground state.", "r²SCAN+rVV10 can choose the wrong magnetic order, or give one to a crystal that really has none."], "caution": "Some of these results are doubtful; see the notes after them.", "structure": {"cell": {"a": 11.736, "b": 6.776, "c": 8.5, "beta": 131.79}, "sites": [["Nb", "2a", 0, 0, 0], ["Nb", "4b", 0.2089, 0.2073, 0.0024], ["Br", "2a", -0.0115, 0, 0.6874], ["Cl", "2a", 0.4291, 0, 0.2628], ["Cl", "2a", 0.5364, 0, 0.7922], ["Cl", "2a", 0.9095, 0, 0.2148], ["Cl", "4b", 0.1796, 0.2468, 0.2588], ["Cl", "4b", 0.2872, 0.2478, 0.7893]], "relaxed_in": "r²SCAN+rVV10", "starting_structure": "a calculated one from the Alexandria database"}, "values": {"electron_mass_mₑ": 5.6, "electron_masses_by_direction_mₑ": {"along b": 4.7, "at 11° from a": 4.9, "at 11° from the normal to the ab plane": 8.6}, "electron_mass_within_layers_mₑ": 4.8, "electron_density_of_states_mass_mₑ": 3.6, "effective_density_of_conduction_states_at_300_K_per_cm3": 1.7e+20, "conduction_bottom_at": "zone-boundary point k = (1, 0, −0.5)", "distance_to_the_next_conduction_band_of_its_spin_eV": 0.9, "distance_to_the_conduction_bottom_of_the_other_spin_eV": 0.35, "hole_mass_mₑ": 2.9, "hole_masses_by_direction_mₑ": {"along b": 2.4, "at 2° from the normal to the bc plane": 2.6, "at 2° from c": 4.0}, "hole_mass_within_layers_mₑ": 2.7, "hole_density_of_states_mass_mₑ": 1.8, "effective_density_of_valence_states_at_300_K_per_cm3": 5.9e+19, "valence_top_at": "zone-boundary point k = (0, 0, 0.5)", "distance_to_the_next_valence_band_of_its_spin_eV": 1.13, "distance_to_the_valence_top_of_the_other_spin_eV": 0.97}, "ground_state": {"method": "r²SCAN+rVV10", "program": "dft", "energy_above_hull_meV_per_atom": 6, "magnetic_order": "ferromagnetic", "kind_of_order_is_decided_in_this_method": false}, "notes_on_the_results": {"notes": ["The gap of these bands, 0.38 eV, is well under HSE06's, 0.99, so their edges may be other states than the real ones, or have other shapes.", "The remaining notes are on the crystal's structure and ground state.", "The magnetic order is undecided, since the lowest states are too close to rank with confidence.", "The gap depends on the order: in r²SCAN+rVV10 and on the same k-points, another state, with opposed spins and no net moment, has a gap that is 0.12 eV wider.", "In r²SCAN+rVV10, a gap as narrow as this crystal's is often half the real one, or less."], "on_the_method": {"known_error": "We have no test on magnets or on bands as narrow as its electrons', whose masses depend strongly on the functional, and whose real carriers often hop as small polarons."}}, "run_times": {"this_property": ["r²SCAN+rVV10 single point with band energies, 4 runs (11 atoms, 192 k-points, spin-polarised): from 26 s (bands at 68 k-points) to 42 s (bands at 299 k-points) on 16 vCPUs (AMD EPYC), summing to 2.5 min.", "BoltzTraP2, band interpolation and Boltzmann transport (11 atoms, 4 bands, 327 irreducible k-points): 4 s on 4 vCPUs (Intel Xeon).", "Together these used 40 vCPU-minutes."]}}